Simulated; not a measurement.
{"formula": "C18H15Cl3O2", "space_group": "P-1", "property": "relaxed structure and formation energy", "method": {"name": "r²SCAN+rVV10", "program": "dft", "known_error": "On molecular and organic crystals with hydrogen in our tests, none with a Hubbard U, it put 14 formation energies 0.1 eV per atom below their measured enthalpies, and made volumes 5% too small, on average. Its competing phases and elements may have used any of our builds. Put on one zero, their energies agreed within 0.13 meV per atom in nine of ten, but about one magnetic run in fifty ended in another state."}, "notes": ["The hull is built from a list of measured and predicted phases of these elements, in the same method. Most of those were relaxed by a learned potential and then loosely by DFT, which in a few left the potential's cell as it was.", "The formation energy leaves out zero-point energy, which matters with so much hydrogen.", "The cohesive energy is relative to free atoms, and not to free molecules.", "An organic compound can lie far above the hull and still keep, since its bonds change only over high barriers.", "The groups are judged by their atoms' distances, and leave out bonds to metals.", "A label such as C1 counts that element's sites, in the structure's order.", "The formation energy is relative to graphite, H₂ molecules, O₂ molecules and Cl₂ molecules.", "Our list of phases has no other structure of this formula, so none was compared.", "In a crystal of molecules, the gap in r²SCAN+rVV10 was typically 35 to 45% narrower than by G₀W₀ in our tests."], "caution": "Some of these results are doubtful; see the notes after them.", "values": {"formation_energy_eV_per_atom": -0.164, "energy_above_hull_meV_per_atom": 191, "cohesive_energy_eV_per_atom": 4.99, "band_gap_eV": 2.57, "gap_is_direct": false, "least_direct_gap_eV": 2.58, "density_g_per_cm3": 1.51, "volume_Å3_per_atom": 10.7, "magnetic_order": "none", "covalent_groups_of_non_metals_per_formula_unit": {"C17H13O2": 1, "CH2Cl2": 1}, "dimensions_of_bonding": 0, "is_polar": false, "nearest_neighbours_Å": {"H–O": 1.03, "C–H": 1.08, "C–O": 1.3, "C–C": 1.37, "C–Cl": 1.77, "H–Cl": 1.84}, "neighbours": {"C1, C2, C3, C4, C5, C9, C10, C13, C15, C16, C17 and C18": "1 H at 1.08 to 1.09 Å and 2 C at 1.37 to 1.41 Å (C–C–C 119 to 121°)", "C6 and C14": "3 C at 1.40 to 1.45 Å", "C7": "2 H at 1.08 and 1.09 Å (114° apart) and 2 Cl at 1.77 and 1.79 Å (Cl–C–Cl 112°)", "C8, C11 and C12": "1 O at 1.30 to 1.35 Å and 2 C at 1.37 to 1.45 Å", "H1, H2, H3, H4, H5, H6, H7, H8, H9, H10, H11, H13, H14 and H15": "1 C at 1.08 to 1.09 Å", "H12": "1 O at 1.03 Å, facing 1 Cl at 1.84 Å (O–H···Cl 178°)", "O1": "2 C at 1.35 Å (122° apart)", "O2": "1 H at 1.03 Å and 1 C at 1.30 Å", "Cl1 and Cl2": "1 C at 1.77 to 1.79 Å", "Cl3": "1 H at 1.84 Å"}, "lowest_mixture_of_other_formulas": [{"formula": "C", "share_of_atoms": 0.421}, {"formula": "CH4", "space_group": "I-43m", "share_of_atoms": 0.263, "formation_energy_eV_per_atom": -0.258, "structure_is_from": "the Materials Project"}, {"formula": "(H3O)Cl", "space_group": "R3m", "share_of_atoms": 0.263, "formation_energy_eV_per_atom": -0.969, "structure_is_from": "the Materials Project"}, {"formula": "HCl", "space_group": "Cmc2_1", "share_of_atoms": 0.053, "formation_energy_eV_per_atom": -0.632, "structure_is_from": "the Materials Project"}], "energy_above_that_mixture_meV_per_atom": 191}, "structure": {"cell": {"a": 8.997, "b": 11.237, "c": 10.511, "alpha": 116.5, "beta": 113.02, "gamma": 97.51}, "sites": [["C", "2i", 0.0323, 0.3731, 0.3216], ["C", "2i", 0.0507, 0.2911, 0.3903], ["C", "2i", 0.0861, 0.3513, 0.2083], ["C", "2i", 0.1198, 0.1866, 0.3444], ["C", "2i", 0.1559, 0.2475, 0.1618], ["C", "2i", 0.1719, 0.1629, 0.2283], ["C", "2i", 0.2402, 0.3245, 0.8159], ["C", "2i", 0.2393, 0.0504, 0.1749], ["C", "2i", 0.2767, 0.0066, 0.051], ["C", "2i", 0.295, 0.8862, 0.4555], ["C", "2i", 0.3184, 0.8764, 0.2244], ["C", "2i", 0.3338, 0.8914, 0.0096], ["C", "2i", 0.3104, 0.8351, 0.5562], ["C", "2i", 0.3369, 0.8243, 0.3317], ["C", "2i", 0.3533, 0.8257, 0.0988], ["C", "2i", 0.3677, 0.722, 0.5353], ["C", "2i", 0.3968, 0.7117, 0.3128], ["C", "2i", 0.4121, 0.6614, 0.4141], ["H", "2i", 0.0088, 0.3077, 0.4786], ["H", "2i", 0.0259, 0.5476, 0.6458], ["H", "2i", 0.0748, 0.416, 0.1562], ["H", "2i", 0.1327, 0.1225, 0.3974], ["H", "2i", 0.2006, 0.2351, 0.0764], ["H", "2i", 0.2603, 0.0574, 0.9828], ["H", "2i", 0.2467, 0.3427, 0.7249], ["H", "2i", 0.2502, 0.9739, 0.4727], ["H", "2i", 0.279, 0.884, 0.6525], ["H", "2i", 0.3655, 0.3702, 0.9273], ["H", "2i", 0.395, 0.7359, 0.0663], ["H", "2i", 0.3967, 0.759, 0.864], ["H", "2i", 0.379, 0.6807, 0.613], ["H", "2i", 0.4301, 0.6612, 0.2182], ["H", "2i", 0.4581, 0.574, 0.3969], ["O", "2i", 0.2608, 0.9855, 0.2586], ["O", "2i", 0.3665, 0.8494, 0.8894], ["Cl", "2i", 0.1024, 0.4056, 0.8752], ["Cl", "2i", 0.1608, 0.1358, 0.7285], ["Cl", "2i", 0.4424, 0.5934, 0.812]], "relaxed_in": "r²SCAN+rVV10", "before_relaxation": {"source": "a measured one from the Crystallography Open Database", "space_group": "P-1", "cell": {"a": 9.963, "b": 10.692, "c": 10.733, "alpha": 115.05, "beta": 111.9, "gamma": 99.06}, "sites": [["C", "2i", 0.0366, 0.3644, 0.3136], ["C", "2i", 0.0526, 0.274, 0.3742], ["C", "2i", 0.0831, 0.3508, 0.2057], ["C", "2i", 0.1197, 0.1711, 0.329], ["C", "2i", 0.1491, 0.2476, 0.1584], ["C", "2i", 0.1673, 0.1567, 0.2187], ["C", "2i", 0.2337, 0.3242, 0.8207], ["C", "2i", 0.2345, 0.0456, 0.1666], ["C", "2i", 0.269, 0.0069, 0.0484], ["C", "2i", 0.3057, 0.8716, 0.4451], ["C", "2i", 0.321, 0.8703, 0.2187], ["C", "2i", 0.3273, 0.893, 0.0084], ["C", "2i", 0.3307, 0.8192, 0.5469], ["C", "2i", 0.3453, 0.8155, 0.3262], ["C", "2i", 0.3533, 0.8257, 0.0986], ["C", "2i", 0.3958, 0.7137, 0.5322], ["C", "2i", 0.4115, 0.7093, 0.314], ["C", "2i", 0.4367, 0.6581, 0.4162], ["H", "2i", 0.008, 0.274, 0.444], ["H", "2i", 0.013, 0.568, 0.659], ["H", "2i", 0.067, 0.402, 0.154], ["H", "2i", 0.117, 0.096, 0.359], ["H", "2i", 0.177, 0.242, 0.082], ["H", "2i", 0.25, 0.05, 0.989], ["H", "2i", 0.258, 0.356, 0.761], ["H", "2i", 0.263, 0.944, 0.45], ["H", "2i", 0.299, 0.863, 0.623], ["H", "2i", 0.307, 0.361, 0.921], ["H", "2i", 0.389, 0.75, 0.077], ["H", "2i", 0.394, 0.77, 0.874], ["H", "2i", 0.413, 0.677, 0.599], ["H", "2i", 0.434, 0.667, 0.239], ["H", "2i", 0.483, 0.585, 0.408], ["O", "2i", 0.2597, 0.9768, 0.2494], ["O", "2i", 0.3544, 0.8544, 0.8906], ["Cl", "2i", 0.0938, 0.3827, 0.8592], ["Cl", "2i", 0.1735, 0.1347, 0.7084], ["Cl", "2i", 0.4646, 0.6162, 0.8373]]}}, "measured": ["Measured at an unlisted temperature: a = 9.963 Å, b = 10.692 Å, c = 10.733 Å, α = 115.05°, β = 111.90° and γ = 99.06° (Zhou et al., Crystal Growth & Design, 2012; COD 4502825). The relaxed volume is 8.7% smaller. In the measured cell, the relaxed fractional coordinates put the farthest atom 0.55 Å from its measured place."], "notes_on_the_results": {"notes": ["DFT reaches this structure both by itself and after a learned potential has taken the relaxation's first steps. No distortion of lower symmetry was looked for, except any that an order of spins or orbitals brings, so the crystal may be unstable against one.", "Its volume ends 9% smaller and its cell's a ends 10% shorter than in the measured structure from which it began. The calculation leaves out thermal and zero-point expansion.", "The strongest bonds, judged by their lengths, form separate C₁₇H₁₃O₂ and CH₂Cl₂ groups and single Cl atoms, and the shortest contact between those is H–Cl at 1.84 Å. Between atoms other than H it is O–Cl at 2.87 Å.", "No moments survive from a start with parallel spins.", "The band gap is indirect, from a point near k = (0.07, −0.45, 0.18) to the zone-boundary point k = (0, 0.5, −0.5). At their nearest, the two edges' k-points lie 0.21 Å⁻¹ apart. The least direct gap lies at the zone-boundary point k = (0, 0.5, −0.5). Here k is in the reciprocal axes of the conventional cell."]}, "run_times": {"relaxation_and_ground_state": ["The learned potential PET-MAD, first guess at the structure, which DFT may not use (76 atoms): 33 s on 4 vCPUs (Intel Xeon).", "r²SCAN+rVV10 single point, 2 runs (76 atoms, spin-polarised): 28 s (12 k-points) and 56 s (18 k-points) on 16 vCPUs (Intel Xeon).", "r²SCAN+rVV10 relaxation, 5 runs (76 atoms): from 18 s (12 k-points, 2 steps) to 47 s (12 k-points, 14 steps) on 16 vCPUs (Intel Xeon), summing to 2.6 min.", "r²SCAN+rVV10 single point with band energies, 3 runs (76 atoms, 12 k-points): from 26 s (bands at 15 k-points) to 50 s (bands at 83 k-points) on 16 vCPUs (Intel Xeon), summing to 2.1 min.", "Together these used 99 vCPU-minutes."]}}